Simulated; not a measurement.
{"material": "amorphous SiO₂/largely crystalline HfO₂ with an oxide layer of 75% Li and 25% W", "family": "dipole layers between amorphous silica and largely crystalline hafnia", "design": {"dopant": "Li", "codopant": "W", "share": 25}, "added_cations_1e14_per_cm2": {"Li": 5.44, "W": 1.81}, "method": "Learned potentials made this structure. NEP89 quenched the two films, and PET-MAD relaxed them, and then, with every mass set to 25 u, melted the middle of the stack at 5000 K, held it at 3200 K for 4.5 ps, cooled it to 1400 K in 9 ps and then to 100 K, and relaxed it. r²SCAN at 500 eV (PAW, Γ point, dipole correction) then relaxed it for up to 12 steps, towards 0.12 eV/Å. Atoms tagged 0 stayed where the potentials put them, and those tagged 2 moved as one body. The undoped stacks' and crystalline oxides' values were calculated beforehand in the DFT code, with the same PAW files. A threshold shift is the vacuum step of a blank, which is the same stack with a layer of HfO₂, less this stack's.", "check_against_measurements": "This method missed its check: for six elements, differences between mean shifts were 0.32 V off, where 0.25 was allowed and predicting no change gives 0.44. That supports a large change's direction, and not its size. The other quantities are unchecked. No measured shift was compared for Li. No measured shift was compared for W.", "limits": "There is no silicon channel, gate metal or fixed charge, and the layer was put at the interface by hand. The potentials have no explicit long-range electrostatics. PET-MAD's energies favour large dipoles more than r²SCAN's do, so it probably exaggerates differences between layers. The slab's free faces can set its gap. The melt's height is fixed by an assumed volume for each oxide, which the added thickness mostly repeats.", "note": "This is one small glass. Its step scatters from glass to glass by 0.6 to 1.2 V, depending on the layer, so only the mean of many is a prediction. A state's shares are as the DFT code divides it among the atoms, and another division would give other shares.", "zero_of_the_shifts": "The blank only adds HfO₂ to HfO₂, which should shift nothing, yet its vacuum step lies 0.26 ± 0.05 V from that of the stack with no layer, for an unknown cause. So the zero of these shifts is unsure by about that much, and those from the blank were mostly more negative than the measured ones.", "threshold_shift_of_all_cells_V": {"mean": -0.741, "standard_error": 0.079, "cells": 127, "mean_from_the_stack_with_no_layer": -0.474}, "r2SCAN": {"vacuum_step_hafnia_less_silica_eV": -0.551, "slab_gap_eV": 2.929, "highest_filled_state_shares": {"O": 0.95, "Si": 0.0, "Hf": 0.04, "Li": 0.01, "W": 0.0}, "lowest_empty_state_shares": {"O": 0.38, "Si": 0.03, "Hf": 0.02, "Li": 0.0, "W": 0.57}, "threshold_shift_V": -0.415, "largest_force_left_eV_per_angstrom": 0.109, "dopants": {"Li": {"effective_coordination_number": 3.64, "oxygen_bond_angstrom": 2.0, "share_of_its_oxygens_on_Si": 0.39, "share_of_its_oxygens_on_Hf": 0.78}, "W": {"effective_coordination_number": 4.21, "oxygen_bond_angstrom": 1.803, "share_of_its_oxygens_on_Si": 0.56, "share_of_its_oxygens_on_Hf": 0.11}}, "Si_O_Si_bridges": 39, "oxygens_on_one_Si": 18, "O_O_bonds": 0}, "HSE06_on_that_structure": {"vacuum_step_hafnia_less_silica_eV": -0.586, "slab_gap_eV": 4.002}, "structure_from_the_learned_potentials": {"cell_angstrom": [10.5, 10.5, 28.0], "elements": "O Si Si Si O O O Si O O O O O O O Si O O Si Si O O Si O O Si O O Si O Si O Si O Si O O O Si O O O O O Si Si O O O Si O O O O Si O O Si O O O O O Si O Si O Si Si Si O O O O Hf O O O Hf Hf O Hf O Hf Hf O O Hf O O O O Hf O O O O Hf Hf O O O Hf O O Hf O O O O Hf O Hf Hf O O Hf Hf Hf O O O O O O O O O Hf O O Hf Hf Hf Hf O O O O Hf O O O O Li O O Li O O Li O O O O O W Li Li Li W", "tags": "00010101100101010011101101110001011110000001000010010101011110101100010112121211111222221212111212222222112122211212121121221211112122121122211111111111111111111", "positions_angstrom": [[7.743, 0.365, 5.457], [9.655, 6.299, 8.076], [7.18, 1.645, 6.332], [9.158, 6.639, 11.183], [1.966, 5.513, 5.66], [2.368, 3.462, 9.528], [10.245, 7.582, 7.291], [2.046, 9.922, 10.198], [2.212, 1.004, 10.584], [6.762, 8.245, 5.263], [7.498, 1.3, 7.91], [0.577, 9.456, 10.795], [8.402, 5.485, 7.426], [6.935, 9.813, 12.539], [0.429, 5.288, 7.998], [0.177, 8.92, 12.296], [3.124, 0.401, 6.684], [3.268, 7.054, 7.422], [8.787, 6.184, 15.586], [5.951, 5.603, 15.258], [6.295, 4.228, 14.365], [9.973, 4.476, 5.706], [4.731, 6.811, 11.104], [10.313, 7.328, 12.106], [5.882, 6.712, 7.25], [2.918, 5.813, 14.839], [5.527, 8.196, 11.026], [7.267, 9.913, 9.982], [1.796, 0.036, 7.554], [5.55, 1.588, 6.133], [4.544, 6.226, 8.008], [1.884, 5.707, 13.616], [3.195, 3.532, 8.1], [9.212, 5.116, 11.742], [5.198, 1.067, 15.648], [3.908, 0.274, 18.501], [3.242, 2.701, 18.039], [1.057, 1.199, 8.448], [6.973, 10.341, 8.459], [4.412, 6.795, 5.124], [4.245, 4.676, 7.626], [9.366, 8.758, 5.272], [4.045, 2.17, 8.209], [3.619, 1.294, 15.525], [7.913, 9.271, 5.852], [8.308, 4.665, 6.028], [7.144, 5.593, 5.225], [2.264, 9.379, 8.599], [8.245, 10.454, 15.442], [2.872, 6.86, 5.844], [5.365, 10.351, 8.101], [4.521, 6.323, 9.601], [7.734, 9.245, 7.501], [3.197, 9.322, 11.149], [6.051, 6.814, 5.638], [0.052, 2.568, 10.617], [7.751, 3.126, 6.002], [6.946, 8.898, 11.21], [9.533, 9.846, 12.993], [9.849, 7.378, 15.441], [0.703, 3.051, 13.665], [1.903, 3.441, 7.088], [9.352, 6.668, 9.594], [0.908, 4.65, 6.565], [2.824, 4.413, 15.627], [3.077, 8.559, 12.569], [0.64, 10.018, 6.583], [0.274, 8.526, 6.092], [4.538, 0.976, 7.251], [1.353, 2.165, 9.79], [1.712, 7.989, 5.454], [7.913, 7.632, 11.423], [8.644, 7.295, 19.255], [2.269, 5.796, 21.055], [10.005, 2.379, 18.681], [10.242, 2.3, 20.848], [10.091, 9.377, 17.193], [2.27, 9.296, 21.058], [4.976, 2.193, 18.778], [5.022, 5.838, 18.627], [4.56, 7.864, 17.375], [9.789, 5.707, 18.796], [8.899, 0.654, 18.954], [3.736, 9.295, 22.455], [6.4, 0.552, 21.354], [7.516, 2.303, 21.056], [4.988, 5.801, 20.871], [6.4, 7.55, 21.354], [0.657, 7.687, 18.915], [5.031, 0.549, 22.828], [5.422, 10.045, 16.291], [7.846, 4.052, 22.872], [9.387, 9.09, 18.976], [5.881, 4.008, 19.134], [0.873, 4.036, 19.223], [7.513, 9.302, 21.059], [8.688, 1.85, 13.329], [3.736, 2.294, 22.456], [8.993, 2.3, 22.436], [10.285, 7.55, 22.803], [7.844, 0.553, 22.871], [10.241, 5.799, 20.848], [3.735, 5.795, 22.453], [4.988, 9.3, 20.872], [0.881, 2.464, 17.014], [2.224, 0.91, 17.543], [2.588, 7.544, 22.872], [8.731, 2.327, 16.994], [2.588, 4.045, 22.871], [5.031, 7.546, 22.829], [1.156, 0.545, 21.336], [3.172, 5.552, 18.425], [0.79, 7.848, 16.827], [1.156, 4.045, 21.334], [0.594, 5.734, 17.175], [2.587, 0.545, 22.876], [0.159, 4.809, 13.279], [8.993, 5.799, 22.436], [1.991, 4.278, 17.504], [9.385, 4.877, 14.788], [10.286, 4.047, 22.804], [6.314, 0.675, 19.157], [10.283, 0.55, 22.804], [5.031, 4.049, 22.83], [1.565, 8.837, 13.144], [4.989, 2.302, 20.873], [2.165, 9.55, 16.579], [8.437, 5.812, 17.122], [5.42, 9.287, 18.583], [6.022, 7.47, 19.306], [2.27, 2.294, 21.058], [3.802, 8.8, 15.77], [1.155, 7.546, 21.334], [8.992, 9.3, 22.436], [7.676, 0.692, 17.349], [7.515, 5.8, 21.057], [1.077, 0.775, 19.135], [8.827, 3.985, 19.032], [7.846, 7.55, 22.87], [6.4, 4.051, 21.354], [10.241, 9.3, 20.848], [6.208, 1.141, 14.334], [7.393, 9.213, 17.937], [5.933, 1.946, 16.873], [7.557, 4.05, 17.613], [4.042, 8.945, 13.786], [5.784, 5.29, 16.811], [7.454, 7.319, 17.867], [4.112, 3.224, 12.803], [5.595, 5.588, 11.795], [0.095, 1.828, 12.376], [6.731, 2.977, 11.69], [2.485, 7.163, 15.669], [7.256, 6.544, 14.979], [3.438, 7.035, 12.031], [4.546, 6.146, 14.592], [5.67, 3.954, 12.642], [2.63, 2.78, 14.379], [9.925, 2.898, 15.52], [8.886, 3.353, 10.844], [7.923, 0.354, 13.75]]}, "structure_after_r2SCAN": {"cell_angstrom": [10.5, 10.5, 28.0], "elements": "O Si Si Si O O O Si O O O O O O O Si O O Si Si O O Si O O Si O O Si O Si O Si O Si O O O Si O O O O O Si Si O O O Si O O O O Si O O Si O O O O O Si O Si O Si Si Si O O O O Hf O O O Hf Hf O Hf O Hf Hf O O Hf O O O O Hf O O O O Hf Hf O O O Hf O O Hf O O O O Hf O Hf Hf O O Hf Hf Hf O O O O O O O O O Hf O O Hf Hf Hf Hf O O O O Hf O O O O Li O O Li O O Li O O O O O W Li Li Li W", "tags": "00010101100101010011101101110001011110000001000010010101011110101100010112121211111222221212111212222222112122211212121121221211112122121122211111111111111111111", "positions_angstrom": [[7.743, 0.365, 5.457], [9.655, 6.299, 8.076], [7.18, 1.645, 6.332], [9.377, 6.512, 11.212], [1.966, 5.513, 5.66], [2.408, 3.459, 9.533], [10.245, 7.582, 7.291], [2.218, 9.869, 10.19], [2.382, 0.96, 10.52], [6.762, 8.245, 5.263], [7.498, 1.3, 7.91], [0.785, 9.405, 10.822], [8.402, 5.485, 7.426], [7.196, 9.715, 12.501], [0.429, 5.288, 7.998], [0.467, 8.749, 12.286], [3.124, 0.401, 6.684], [3.268, 7.054, 7.422], [9.376, 6.004, 15.411], [6.514, 5.4, 15.04], [6.788, 4.052, 14.084], [9.973, 4.476, 5.706], [4.957, 6.7, 11.064], [10.64, 7.177, 12.006], [5.882, 6.712, 7.25], [3.445, 5.596, 14.597], [5.814, 8.037, 10.929], [7.37, 9.864, 9.95], [1.796, 0.036, 7.554], [5.55, 1.588, 6.133], [4.544, 6.226, 8.008], [2.36, 5.349, 13.421], [3.195, 3.532, 8.1], [9.444, 4.986, 11.732], [5.735, 0.936, 15.529], [4.608, 0.132, 18.353], [3.906, 2.554, 17.94], [1.057, 1.199, 8.448], [6.973, 10.341, 8.459], [4.412, 6.795, 5.124], [4.245, 4.676, 7.626], [9.366, 8.758, 5.272], [4.045, 2.17, 8.209], [4.17, 1.247, 15.472], [7.913, 9.271, 5.852], [8.308, 4.665, 6.028], [7.144, 5.593, 5.225], [2.264, 9.379, 8.599], [8.754, 10.506, 15.269], [2.872, 6.86, 5.844], [5.365, 10.351, 8.101], [4.514, 6.305, 9.59], [7.734, 9.245, 7.501], [3.423, 9.255, 11.058], [6.051, 6.814, 5.638], [0.272, 2.549, 10.776], [7.751, 3.126, 6.002], [7.192, 8.797, 11.18], [9.821, 9.667, 12.962], [10.406, 7.226, 15.28], [1.153, 2.741, 13.626], [1.903, 3.441, 7.088], [9.394, 6.622, 9.601], [0.908, 4.65, 6.565], [3.453, 4.239, 15.451], [3.382, 8.529, 12.509], [0.64, 10.018, 6.583], [0.274, 8.526, 6.092], [4.538, 0.976, 7.251], [1.458, 2.119, 9.804], [1.712, 7.989, 5.454], [8.193, 7.578, 11.514], [9.369, 7.195, 19.067], [3.013, 5.661, 20.88], [10.722, 2.24, 18.536], [10.986, 2.166, 20.673], [10.759, 9.29, 16.978], [3.014, 9.162, 20.882], [5.659, 2.068, 18.625], [5.743, 5.701, 18.423], [5.284, 7.634, 17.193], [10.47, 5.572, 18.632], [9.601, 0.524, 18.823], [4.479, 9.16, 22.28], [7.144, 0.417, 21.178], [8.259, 2.168, 20.881], [5.731, 5.666, 20.696], [7.144, 7.415, 21.178], [1.354, 7.598, 18.683], [5.774, 0.414, 22.653], [5.943, 9.881, 16.061], [8.59, 3.917, 22.697], [10.131, 8.985, 18.799], [6.611, 3.867, 18.942], [1.583, 3.902, 19.058], [8.256, 9.167, 20.883], [9.013, 1.733, 12.932], [4.479, 2.16, 22.28], [9.736, 2.165, 22.261], [11.028, 7.416, 22.628], [8.588, 0.418, 22.696], [10.985, 5.665, 20.673], [4.478, 5.66, 22.278], [5.731, 9.166, 20.697], [1.574, 2.305, 16.868], [2.93, 0.745, 17.377], [3.331, 7.41, 22.696], [9.406, 2.237, 16.885], [3.331, 3.91, 22.696], [5.775, 7.412, 22.653], [1.899, 0.411, 21.161], [3.893, 5.394, 18.27], [1.405, 7.716, 16.604], [1.899, 3.91, 21.158], [1.269, 5.592, 17.017], [3.331, 0.41, 22.701], [0.634, 4.456, 13.041], [9.736, 5.664, 22.26], [2.692, 4.14, 17.359], [10.0, 4.704, 14.622], [11.03, 3.912, 22.629], [7.009, 0.539, 18.993], [11.027, 0.415, 22.628], [5.775, 3.914, 22.654], [1.87, 8.728, 13.11], [5.732, 2.167, 20.697], [2.895, 9.327, 16.45], [9.059, 5.651, 16.962], [6.111, 9.135, 18.396], [6.748, 7.336, 19.123], [3.014, 2.159, 20.882], [4.453, 8.511, 15.589], [1.899, 7.412, 21.158], [9.735, 9.165, 22.261], [8.357, 0.602, 17.238], [8.258, 5.666, 20.881], [1.772, 0.604, 18.976], [9.541, 3.856, 18.913], [8.589, 7.415, 22.695], [7.144, 3.916, 21.179], [10.984, 9.165, 20.673], [6.639, 1.099, 14.16], [8.058, 9.108, 17.72], [6.568, 1.761, 16.718], [8.27, 3.889, 17.482], [4.422, 8.969, 13.63], [6.361, 5.038, 16.576], [8.178, 7.231, 17.695], [4.464, 3.045, 12.688], [5.824, 5.414, 11.602], [0.456, 1.529, 12.382], [6.985, 2.806, 11.399], [3.026, 6.973, 15.379], [7.839, 6.317, 14.779], [3.736, 6.986, 12.058], [5.099, 6.001, 14.387], [6.003, 3.778, 12.44], [3.139, 2.566, 14.307], [10.666, 2.729, 15.445], [8.992, 3.082, 11.122], [8.298, 0.282, 13.581]]}, "run_times": ["melt and quench of 2 cells with the learned potential PET-MAD, 64 runs (161 atoms): 2,930 to 5,419 s each on 4 vCPUs (AMD EPYC, Intel Xeon).", "r²SCAN relaxation, 127 runs (161 atoms): 95 to 744 s each on 16 vCPUs (AMD EPYC, Intel Xeon).", "HSE06 single point, 4 runs (161 atoms): 447 to 603 s each on 16 vCPUs (AMD EPYC, Intel Xeon)."]}